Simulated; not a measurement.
{"formula": "YbB6", "space_group": "Pm-3m", "property": "relaxed structure and ground state", "method": {"name": "rVV10", "program": "VASP 6.6.1", "in_general": "The crystal is relaxed with density functional theory in VASP, a plane-wave PAW code, using rVV10, a nonlocal van der Waals functional, with spin. DFT starts from a learned potential's guess (PET-MAD or PET-OMat) where that lies near the starting structure, and from the starting structure too where the guess goes far. A few collinear magnetic orders are tried wherever a moment survives, and the relaxation keeps the starting symmetry unless such an order lowers it. All this is at 0 K, for perfectly ordered crystals, without zero-point energy, spin–orbit coupling or a Hubbard U. VASP gives the energies, forces and stresses, and our own optimiser moves the atoms and the cell, with the stress corrected for the finite cutoff."}, "notes": ["Yb's 4f electrons are in the valence. Functionals often place such levels poorly, and we haven't tested rVV10 on them."], "structure": {"cell": {"a": 4.119}, "sites": [["Yb", "1a", 0, 0, 0], ["B", "6f", 0.2003, 0.5, 0.5]], "relaxed_in": "rVV10", "starting_structure": "a calculated one from the Materials Project", "before_relaxation": {"space_group": "Pm-3m", "cell": {"a": 4.128}, "sites": [["Yb", "1a", 0, 0, 0], ["B", "6f", 0.2014, 0.5, 0.5]]}}, "values": {"volume_Å3_per_atom": 9.98, "density_g_per_cm3": 5.65, "formation_energy_eV_per_atom": -0.414, "band_gap_eV": 0.0, "magnetic_order": "none"}, "notes_on_the_results": {"notes": ["Relaxed YbB₆: space group Pm-3m, 7 atoms in the primitive cell, 9.98 Å³ per atom, 5.65 g/cm³", "Neighbours: Yb has 24 B at 3.03 Å. B has 5 B (1 at 1.65 and 4 at 1.75 Å) and 4 Yb at 3.03 Å.", "Formation energy: −0.414 eV per atom, from fcc Yb (space group Fm-3m) and α-rhombohedral B (space group R-3m).", "Magnetism: no moments survive from a start with parallel spins. The first, coarse run had moments, which died in the relaxation.", "Band gap (rVV10): none, or under 0.05 eV, as the valence and conduction bands touch or nearly do. The density of states at the Fermi level, averaged over about 0.1 eV, is 0.28 per eV per atom."]}, "run_times": {"this_calculation": ["VASP, rVV10 single point, 3 runs (7 atoms): from 24 s (54 k-points, spin-polarised, light settings) to 37 s (686 k-points) on 16 vCPUs (Intel Xeon), summing to 90 s.", "The learned potential PET-OMat, finite-difference Hessian to precondition DFT's relaxation, 2 runs (7 atoms): 13 to 15 s each on 4 vCPUs (Intel Xeon).", "VASP, rVV10 relaxation, 2 runs (7 atoms, 256 k-points, spin-polarised, 3 steps): 1.8 to 1.9 min each on 16 vCPUs (AMD EPYC).", "VASP, rVV10 single point with band energies (7 atoms, 686 k-points, bands at 330 k-points): 83 s on 16 vCPUs (Intel Xeon).", "Together these used 1.8 vCPU-hours."]}}